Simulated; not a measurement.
{"property": "capture of carriers at a defect's level", "host": "polar orthorhombic HfO₂", "formula": "HfO2", "space_group": "Pca2_1", "defect": "C on a site of O", "symbol": "C_O", "level": "(+4/+3)", "lies_on": "site 2 of O's 2 kinds (4 Hf at a mean 2.18 Å in the crystal)", "method": "Every value is calculated by DFT, and not measured, in our plane-wave PAW DFT code. Each is under its method's name: the screened hybrid HSE06; DD-r²SCAN, which is r²SCAN with a share of 1/ε∞ = 0.212 of unscreened exact exchange; the middle-range hybrid HISS; or plain r²SCAN, whose gap is too narrow. The cell has 144 sites, on r²SCAN's lattice, with one mean-value k-point and smooth cutoffs centred on 510 eV (HSE06 and HISS) and 540 eV (DD-r²SCAN and r²SCAN). Each charge's start came from a search of many sites, shapes and spins in r²SCAN and HSE06, on an earlier build. HSE06 relaxed those starts. To find two states that a downhill path joins, one charge's structure is then given the other charge and relaxed. Each method relaxed both states at those spins, and followed each along the line through the minima, with closed shells kept unpolarised. Lower electronic states were searched for at both minima's structures, and not at the other points. The points take a looser SCF tolerance than the default, which moved a test's energy by under 0.2 meV. Where the carrier leaves its orbital on the defect, the difference of the two curves is extended as a straight line. Levels have Kumagai and Oba's correction (Phys. Rev. B 89, 195205), and count from that method's own band edges. The ions beyond the cell are added, as a second vibration that a point charge displaces, to the relaxation energies, Huang–Rhys factors, light, barriers and cross-sections. Cross-sections follow Alkauskas, Yan and Van de Walle (Phys. Rev. B 90, 075202), on each method's anharmonic curves. All take HSE06's electron–phonon coupling with the bands within 26 meV of the edge, uncorrected for the cell's charge, and a point charge's Sommerfeld factor at HSE06's harmonic mean mass. That analysis is by our own code. There is no spin–orbit coupling, dispersion term, vibrational entropy or narrowing of the gap by vibrations.", "lab_check": {"result": "This kind missed most of the marks that were set before it was compared with measurements. Only its levels passed. The figures are HSE06's, mostly for Si, Ge and GaN, and no gate oxide or silicon nitride was checked.", "levels": "Passed in HSE06 and DD-r²SCAN, and missed in the other two. 55 of 57 were found, and missed by 0.13 eV on average (10% of the gap), and by up to 0.67. DD-r²SCAN's missed by 0.13, HISS's by 0.18 and r²SCAN's by 0.28. Differences within a host missed by 0.14 eV, which is 90% of their mean size, though those over 0.2 eV had the right sign in 93% of pairs. The only three in oxides (Ga₂O₃ and ZnO) were all about 0.4 eV too shallow (34 to 71% of their depth). HSE06's gaps of GaN and AlN are 8% too narrow, and the other hybrids' 5 to 16% too wide. Oxides' gaps may be further off.", "relaxation_energies": "Missed. 20 were too large by 0.17 eV on average (53% of the measured mean), as an offset and not a factor, and the other hybrids' were larger still. In GaN about 0.07 eV of that comes from how the measured ones are defined. Changes within a host were good to 28%, and those over 0.1 eV had the right sign in 96% of pairs. Ten phonon energies were 37% too low, largely as they leave out the ions beyond the cell.", "light": "Missed. All 16 energies were too low, by 0.45 eV on average (17%; DD-r²SCAN's missed by 12% and HISS's by 11%) and by up to 1.3 in ZnO, though changes over 0.2 eV within a host all had the right sign. Ten widths in GaN were within 11% on average, but their order was unreliable.", "cross_sections": "Missed badly. 30 of 44 got a value. The 16 that release under three times their relaxation energy were off by a median factor of 10, and by up to 10⁵. The other 14 were off by a median factor of about 6,000, and by up to 10¹⁰ or more, nearly all too low, as were all 7 at attractive centres.", "barriers": "Missed. The cross-sections' own had a value for only 11, which missed by 0.02 eV on average, or as much as their size. Of the 16 classical barriers on the curves, 8 were under 0.1 eV, and the rest were 0.12 to 2.3 eV. So a high barrier or a small cross-section here doesn't show that the real capture is slow."}, "known_error": "A random sample, of 69 levels of 25 defects, was repeated in HSE06 in a cell about twice as large, at one k-point. In gaps over 2 eV the levels moved by 0.3% of the gap on average, the relaxation energies by 1.5% of their mean and the barriers by 5% of theirs. In narrower gaps those were 1.3%, 7% and 27%, the last mostly in a few cases. Cross-sections typically moved under twofold, but at worst by over 10⁵ (in Ge). By the later, fuller set of those repeats, about one in nine distances between the minima, and one in seven Huang–Rhys factors, moved by 10% or more. Searching 26 crossings in all coordinates changed their barriers by about 20% of their mean, and lowered 5 by over 0.1 eV. In a small cell, VASP's HSE06 repeated 172 sums of the two relaxation energies to 0.3% of their mean in the wider gaps, and to 0.5% in the narrower. In one more it ended in another electronic state, and was 55% higher. A barrier that rests on an extended curve is rough. Searching 61 defects again, with three times the random moves, found a lower state at 7 of their 183 stable charges (4%).", "definitions": "Q is the mass-weighted distance along the straight line from the higher charge's minimum (x = 0) to the lower's (x = 1). A charge's relaxation energy is its energy at the other's structure above its own minimum. Its phonon energy is from the cell's curvature along Q about that minimum, and its Huang–Rhys factor counts the phonons in its relaxation. A barrier on the curves is the least classical energy at which the two states meet, with the carrier at its band's edge. Tunnelling or a crossing off the line can make a real activation energy far lower, and a repulsive centre's field adds to it. Marcus's is (released − λ)²/4λ, for the mean relaxation energy λ, where the two are within twofold. A capture is inverted if it releases more than the final charge's relaxation energy. Light's energies are vertical ones, between the level and that band's edge. They're given where they lie in the gap and both charges keep the carrier on the defect, and don't show that it glows. A width is at half height, for a Gaussian. It takes one vibration along the line for all those in the cell, and so is narrower than they would give wherever soft and stiff ones both take part. A cross-section is for direct capture by many phonons alone, into one final structure, and is the coefficient over √(3kT/m), with the density-of-states mass. It leaves out capture through excited or hydrogen-like states, other vibrations, Auger capture and light, so a real one can be far larger. The carrier is taken to be in its band, though many oxides trap holes by themselves. A host's atom between the sites, with an empty site beside it, has sometimes just swung aside by about 1 Å, with its bonds whole. A small v is a vacancy.", "band_gap_eV": {"HSE06": 6.09, "DD-r²SCAN": 6.88, "HISS": 6.97, "r²SCAN": 4.94}, "level_above_valence_band_eV": {"HSE06": 4.37, "DD-r²SCAN": 4.82, "HISS": 5.06, "r²SCAN": 3.57}, "distance_between_the_minima_u½Å": {"HSE06": 5.83, "DD-r²SCAN": 5.78, "HISS": 5.75, "r²SCAN": 5.81}, "longest_move_of_an_atom_Å": {"HSE06": 0.31, "DD-r²SCAN": 0.31, "HISS": 0.3, "r²SCAN": 0.3}, "part_of_each_relaxation_energy_from_ions_beyond_the_cell_eV": 0.29, "states": [{"charge": 4, "net_spin_μB": 0, "structure_in_HSE06": "One O lies between the sites, with 1 C at 1.41 Å, 3 Hf at 2.14 to 2.76 Å and 3 O at 2.28 to 2.61 Å. One C lies between the sites, with 3 O at 1.41 to 1.45 Å and 3 Hf at 2.19 to 2.77 Å. A 4-fold site of O is empty, 1.14 Å from the O and 2.51 Å from the C. A 4-fold site of O is empty, 1.58 Å from the O and 1.45 Å from the C. The two empty sites are 2.54 Å apart. Those two atoms are 1.41 Å apart. Of the host's other atoms, these have drawn together: Hf–O from 3.25 to 2.51 Å and Hf–O from 3.25 to 2.49 Å.", "relaxation_energy_eV": {"HSE06": 1.39, "DD-r²SCAN": 1.44, "HISS": 1.5, "r²SCAN": 1.31}, "phonon_energy_meV": {"HSE06": 17, "DD-r²SCAN": 18, "HISS": 18, "r²SCAN": 17}, "Huang_Rhys_factor": {"HSE06": 67.0, "DD-r²SCAN": 68.0, "HISS": 70.0, "r²SCAN": 64.0}}, {"charge": 3, "net_spin_μB": 1, "structure_in_HSE06": "One O lies between the sites, with 1 C at 1.43 Å, 3 Hf at 2.13 to 2.57 Å and 4 O at 2.28 to 2.72 Å. One C lies between the sites, with 3 O at 1.41 to 1.45 Å and 3 Hf at 2.22 to 2.72 Å. A 4-fold site of O is empty, 1.07 Å from the O and 2.49 Å from the C. A 4-fold site of O is empty, 1.74 Å from the O and 1.54 Å from the C. The two empty sites are 2.54 Å apart. Those two atoms are 1.43 Å apart.", "relaxation_is_a_rough_one_from_an_extended_curve_in": "HSE06 and r²SCAN", "relaxation_energy_eV": {"HSE06": 1.31, "DD-r²SCAN": 1.34, "HISS": 1.39, "r²SCAN": 1.17}, "phonon_energy_meV": {"HSE06": 18, "DD-r²SCAN": 18, "HISS": 19, "r²SCAN": 17}, "Huang_Rhys_factor": {"HSE06": 61.0, "DD-r²SCAN": 61.0, "HISS": 62.0, "r²SCAN": 55.0}}], "electron_capture": {"reaction": "C_O(+4) + e⁻ → C_O(+3)", "centre": "attractive", "energy_released_eV": {"HSE06": 1.71, "DD-r²SCAN": 2.06, "HISS": 1.91, "r²SCAN": 1.36}, "barrier_rests_on_an_extended_curve_in": "HSE06, DD-r²SCAN, HISS and r²SCAN", "barrier_on_the_curves_eV": {"HSE06": 0.04, "HISS": 0.08, "r²SCAN": 0.01}, "Marcus's_barrier_eV": {"HSE06": 0.02, "DD-r²SCAN": 0.08, "HISS": 0.04, "r²SCAN": 0.0}, "emitted_light_eV": {"DD-r²SCAN": 0.72, "HISS": 0.52}, "its_width_at_0_K_eV": {"DD-r²SCAN": 0.42}, "absorbed_light_that_frees_the_carrier_eV": {"HSE06": 3.1, "DD-r²SCAN": 3.5, "HISS": 3.41, "r²SCAN": 2.67}, "doubts_on_the_cross_section": "A value over 2.2e-14 cm² passes what s-wave scattering allows at 300 K, so it only shows that the capture is very fast.", "direct_multiphonon_cross_section_at_300_K_cm²": {"HSE06": 3.2e-13, "DD-r²SCAN": 1.6e-14, "HISS": 1.1e-13, "r²SCAN": 7.6e-13}, "its_range_among_the_hybrids_in_decades": 1.3, "in_HSE06": {"coupling_eV_per_u½Å": 0.015, "coupling_taken_at": "C_O(+3)", "Sommerfeld_factor_at_300_K": 40.0, "coefficient_at_300_K_cm³_per_s": 2.7e-06, "cross_section_cm²": {"150 K": 4.5e-13, "450 K": 2.6e-13}, "its_activation_energy_near_300_K_eV": -0.01}}, "hole_capture": {"reaction": "C_O(+3) + h⁺ → C_O(+4)", "centre": "repulsive", "energy_released_eV": {"HSE06": 4.37, "DD-r²SCAN": 4.82, "HISS": 5.06, "r²SCAN": 3.57}, "barrier_on_the_curves_eV": {"HSE06": "over 2.5", "DD-r²SCAN": "over 2.5", "HISS": "over 2.5"}, "Marcus's_barrier_eV": {"HSE06": 1.69, "DD-r²SCAN": 2.11, "HISS": 2.26, "r²SCAN": 1.1}, "emitted_light_eV": {"HSE06": 2.98, "DD-r²SCAN": 3.38, "HISS": 3.56, "r²SCAN": 2.27}, "its_width_at_0_K_eV": {"HSE06": 0.47, "DD-r²SCAN": 0.48, "HISS": 0.49, "r²SCAN": 0.46}, "absorbed_light_that_frees_the_carrier_eV": {"DD-r²SCAN": 6.16, "HISS": 6.45}, "doubts_on_the_cross_section": "In HSE06 the capture releases over three times its relaxation energy, where one vibration gives far too little, and other routes usually take over. A point charge overstates the repulsion of so heavy or weakly screened a carrier.", "direct_multiphonon_cross_section_at_300_K_cm²": {"HSE06": "under 1e-24", "DD-r²SCAN": "under 1e-24", "HISS": "under 1e-24", "r²SCAN": "under 1e-24"}, "in_HSE06": {"coupling_eV_per_u½Å": 0.0046, "coupling_taken_at": "C_O(+3)", "Sommerfeld_factor_at_300_K": 5.6e-06}}, "agreement_between_methods": {"the_level_lies": {"in the gap's upper half": "HSE06, DD-r²SCAN, HISS and r²SCAN"}, "the_lower_barrier_on_the_curves_is": {"the electron's": "HSE06, DD-r²SCAN, HISS and r²SCAN"}, "the_electron's_capture_is": {"inverted": "HSE06, DD-r²SCAN, HISS and r²SCAN"}, "the_hole's_capture_is": {"inverted": "HSE06, DD-r²SCAN, HISS and r²SCAN"}, "range_of_λ_among_the_hybrids_as_percent_of_its_mean": 7}, "atoms_in_HSE06": {"orbital_that_takes_the_carrier": "By Löwdin's projections at x = 0.5 and one k-point, which can make like atoms differ, it has 31% on Hf3 (mostly d), 23% on Hf4 (mostly d) and 17% on Hf2 (mostly d), and 3% on the half of the atoms that is furthest from the defect.", "bonds_and_near_distances_that_change_most_Å_from_+4_to_+3": ["Hf3–O10 2.510 → 3.050", "Hf2–Hf3 3.93 → 3.56", "Hf3–Hf4 3.74 → 3.41", "Hf6–O11 2.487 → 2.799", "Hf5–O1 2.763 → 2.572", "Hf2–Hf4 3.68 → 3.50", "Hf3–O7 2.028 → 2.133", "O5–Hf8 2.169 → 2.078", "O9–Hf3 2.325 → 2.241"], "columns": "atom | place at x = 0, in Å from the defect's middle | move to x = 1, in Å | moments at x = 0 and 1, in μB | Bader charges likewise", "nearest_atoms": ["O1 | -0.05 0.03 0.39 | 0.00 -0.12 0.14 | 0.00 0.01 | -1.31 -1.32", "C1 | -0.37 -0.86 -0.66 | -0.01 -0.07 0.08 | 0.00 0.04 | 1.04 1.00", "O2 | -1.62 -1.51 -0.46 | -0.01 -0.04 0.08 | 0.00 0.01 | -1.28 -1.29", "O3 | 0.60 -1.93 -0.59 | 0.01 -0.07 0.05 | 0.00 0.01 | -1.28 -1.28", "Hf1 | 2.00 -0.58 0.30 | 0.02 -0.02 -0.02 | 0.00 0.01 | 2.73 2.72", "Hf2 | -1.35 -0.56 -2.60 | 0.06 0.07 0.06 | 0.00 0.16 | 2.65 2.59", "O4 | 0.18 0.48 3.67 | -0.01 -0.03 0.01 | 0.00 0.00 | -1.42 -1.42", "Hf3 | -1.15 2.03 0.35 | 0.12 -0.14 -0.25 | 0.00 0.30 | 2.78 2.51", "Hf4 | 1.39 1.89 -2.40 | -0.07 -0.05 0.03 | 0.00 0.23 | 2.76 2.59", "O5 | 0.69 2.62 -0.59 | 0.11 0.10 0.04 | 0.00 0.04 | -1.39 -1.41", "Hf5 | -1.33 -0.67 2.73 | -0.01 0.03 -0.05 | 0.00 0.00 | 2.79 2.79", "O6 | 0.30 0.44 -3.52 | 0.00 -0.02 -0.08 | 0.00 0.03 | -1.41 -1.42", "O7 | -0.25 2.70 2.04 | -0.05 -0.05 -0.08 | 0.00 0.01 | -1.39 -1.40", "O8 | 2.66 0.75 -1.12 | 0.00 0.01 0.00 | 0.00 0.00 | -1.40 -1.41", "O9 | -2.43 0.78 -1.13 | -0.06 -0.06 0.00 | 0.00 0.03 | -1.41 -1.41", "Hf6 | 1.59 2.05 2.99 | -0.09 -0.05 -0.10 | 0.00 0.00 | 2.77 2.77", "Hf7 | 4.06 -0.59 2.75 | 0.00 0.02 0.01 | 0.00 0.00 | 2.79 2.79", "O10 | -2.80 3.30 1.74 | -0.15 0.14 0.15 | 0.00 0.00 | -1.40 -1.38", "Hf8 | 1.65 4.44 0.10 | 0.02 0.04 0.03 | 0.00 0.01 | 2.81 2.79", "O11 | 3.28 3.33 4.29 | 0.10 0.10 0.11 | 0.00 0.00 | -1.40 -1.40"]}, "curves_in_HSE06": {"columns": "x | Q in u½Å | the cell's energy in eV above its own minimum, of C_O(+4) | of C_O(+3). Brackets mark a point that the curve leaves out, as one charge's electrons are changing their state there or before it, and a dash one that wasn't obtained.", "points": ["-1.18 | -6.91 | 2.677 | –", "-0.93 | -5.44 | 1.458 | (2.438)", "-0.66 | -3.83 | 0.642 | (1.633)", "-0.35 | -2.03 | 0.163 | (1.142)", "0.00 | 0.00 | 0.000 | (0.938)", "0.50 | 2.92 | 0.284 | 0.286", "0.75 | 4.38 | 0.624 | 0.076", "1.00 | 5.83 | 1.097 | 0.000", "1.34 | 7.84 | 1.978 | 0.162", "1.66 | 9.66 | 3.034 | 0.620", "1.97 | 11.47 | 4.371 | 1.419", "2.28 | 13.29 | 6.051 | 2.620"]}, "host_crystal": {"primitive_cell_Å": ["0.0000 5.0301 0.0000", "0.0000 0.0000 5.0588", "5.2461 0.0000 0.0000"], "supercell_matrix": [[-2, 1, -1], [1, -2, -1], [-1, -2, 1]], "nearest_image_Å": 12.4, "means_over_directions_in_r²SCAN": {"optical_permittivity": 4.71, "static_permittivity": 21.6, "mean_longitudinal_optical_phonon_meV": 81}, "masses_of_one_band_and_valley_in_HSE06": {"electron": {"density_of_states": 1.9, "harmonic_mean": 1.8}, "hole": {"density_of_states": 3.5, "harmonic_mean": 1.9}}}, "notes_on_the_results": {"notes_with_values_in_HSE06_unless_they_name_another_method": ["In C_O(+4), C has left its site.", "This C_O(+3) lies 1.53 eV above the lowest that was found at that charge, and so is metastable. The level between the two charges' lowest states is at 2.85 eV from the valence band's edge.", "In C_O(+3), C has left its site."]}, "run_times": ["HSE06 relaxation and search for lower electronic states in our DFT code, 4 runs (144 atoms): 30 to 37 s each on one H100.", "HSE06 in our DFT code: both charges' relaxations, the points of both curves, and the searches for lower electronic states (144 atoms): 267 s on one H100.", "HSE06 relaxation of the perfect supercell, and band edges in the primitive cell, in our DFT code (144 atoms): 20 s on one H200.", "HSE06 electron–phonon couplings with the band edges in our DFT code (144 atoms): 185 s on one H100.", "DD-r²SCAN in our DFT code: both charges' relaxations, the points of both curves, and the searches for lower electronic states (144 atoms): 284 s on one H100.", "DD-r²SCAN relaxation of the perfect supercell, and band edges in the primitive cell, in our DFT code (144 atoms): 23 s on one H200.", "HISS in our DFT code: both charges' relaxations, the points of both curves, and the searches for lower electronic states (144 atoms): 286 s on one H100.", "HISS relaxation of the perfect supercell, and band edges in the primitive cell, in our DFT code (144 atoms): 46 s on one H200.", "r²SCAN in our DFT code: both charges' relaxations, the points of both curves, and the searches for lower electronic states (144 atoms): 1,234 s on 32 vCPUs (AMD EPYC 9755).", "r²SCAN relaxation of the perfect supercell, and band edges in the primitive cell, in our DFT code (144 atoms): 34 s on 32 vCPUs (AMD EPYC)."]}